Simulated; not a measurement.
{"formula": "CdBrCl", "space_group": "P3m1", "property": "band gap", "method": {"name": "HSE06, without phonons or spin–orbit coupling, but for the values that name the coupling", "program": "dft"}, "notes": ["The change that spin–orbit coupling makes to the gap is from HSE06 made self-consistent with it."], "structure": {"cell": {"a": 3.908, "c": 6.05}, "sites": [["Cd", "1a", 0, 0, 0], ["Br", "1b", "1/3", "2/3", 0.2634], ["Cl", "1c", "2/3", "1/3", 0.7672]], "relaxed_in": "r²SCAN+rVV10", "starting_structure": "a calculated one from the Alexandria database"}, "values": {"band_gap_eV": 4.2, "gap_type": "indirect", "valence_top_at": "A", "conduction_bottom_at": "Γ", "least_direct_gap_eV": 4.26, "least_direct_gap_at": "Γ", "band_gap_with_spin_orbit_eV": 4.03, "least_direct_gap_with_spin_orbit_eV": 4.09}, "ground_state": {"method": "r²SCAN+rVV10", "program": "dft", "energy_above_hull_meV_per_atom": 7, "band_gap_eV": 3.53, "magnetic_order": "none"}, "notes_on_the_results": {"on_the_method": {"known_error": "In our tests on ten ionic halides to which it gave 4 to 6 eV, HSE06 was 1.1 to 2.6 eV narrower than the measured band gap."}}, "run_times": {"this_property": ["HSE06 single point with band energies (3 atoms, 75 k-points, bands at 5 k-points): 11 s on 16 vCPUs (Intel Xeon).", "r²SCAN+SOC single point with band energies (3 atoms, 100 k-points, with a search for the band edges over many further k-points): 8 s on 4 vCPUs (Intel Xeon).", "HSE06+SOC single point with band energies (3 atoms, 75 k-points, bands at 1 k-point): 34 s on 16 vCPUs (Intel Xeon).", "r²SCAN single point, 2 runs (3 atoms): 6 s (144 k-points) and 8 s (576 k-points) on 4 vCPUs (Intel Xeon).", "r²SCAN single point with band energies, 2 runs (3 atoms, 144 k-points): 5 s (bands at 12 k-points) and 9 s (bands at 99 k-points) on 4 vCPUs (Intel Xeon).", "Together these used 14 vCPU-minutes."]}}